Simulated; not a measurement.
{"property": "binding energies and charge levels of a defect pair", "host": "bulk 2H-MoS₂", "formula": "MoS2", "space_group": "P6_3/mmc", "defect": "N on a site of S next to O on a site of S", "symbol": "N_S–O_S", "method": "The defects' values and the gaps are calculated by DFT, and not measured. The main ones are the hybrid HSE06's, with r²SCAN's beside them where those were obtained. The program is the DFT code (and for some runs version 0.2.0), a plane-wave PAW code, at 420 eV, with one mean-value k-point in each supercell. In every functional the cell is held at the measured lattice, and the host's sites and the distances between them are r²SCAN's. At each charge r²SCAN relaxed many starts in the small cell (sites, bonds made or broken, spins and random moves), and the best of those in the main cell. HSE06 then relaxed the best few at the charges that might be stable, with further starts where a carrier might settle on one atom. Charged cells have Kumagai and Oba's correction (Phys. Rev. B 89, 195205), by our own code, with the static permittivity. Band edges are the perfect crystal's in the same functional, a hybrid's from a coarse mesh plus r²SCAN's change to a fine one, and they aren't shifted to the measured gap. As a check of the size, r²SCAN's lowest structures were relaxed again in the large cell. There is no spin–orbit coupling, dispersion term or vibrational energy. Each run's spin is collinear and fixed. Open shells with no net spin were tried only on dangling bonds in a covalent crystal, or where some moments had turned over by themselves. Holes on separate anions were mostly tried only with parallel spins, so their net spin is undecided.", "known_error": "Against 60 measured levels of pairs, most of them in Si and none a deep one in an oxide, this method's HSE06 missed by 0.09 eV on average and by at most 0.42, so close levels or spins may be in the wrong order, and 14 of the 60 came out metastable or at or beyond a band's edge. Against 18 measured binding energies HSE06 missed by 0.21 eV on average and by at most 0.74, nearly always binding too strongly. Other functionals' values weren't checked against measurements. Levels in wide-gap oxides and nitrides are probably less sure, since they move with the share of exact exchange. The large cell moved about 95% of r²SCAN's levels and bindings by 0.09 eV or less, though it tends to move a layered host's further. Searching 61 defects again, with three times the random moves, found a lower state in HSE06 for 5 of them, by 0.2 to 0.5 eV, and at 7 of 183 stable charges.", "definitions": "The two parts are nearest neighbours of their kinds of site, and an interstitial lies beside its partner or on an atom beside it. A binding energy is the separate parts' energy less the pair's, so it's positive where they attract. At a fixed charge the parts share it in the cheapest way that their counted states allow, which may leave a hole (h⁺) or an electron (e⁻) to the crystal. At a given Fermi level each has its own stable charge, and electrons come and go at that level. A neutral defect is the lowest of its neutral state and its charged ones with their carriers given to the crystal, at the band's edge or self-trapped. Each charge has the lowest sites, shape and spin that were found for it, so a level may join states on unlike sites. Levels are thermodynamic. Stable charges, structures and unlabelled values are HSE06's. A level at or just beyond an edge is of a localised state, and may lie inside the real gap, above all where HSE06's is too narrow. Another functional's values are for the same charges, from its own valence band, and may lie outside its own gap. They're left out where no such state was obtained in it, or its lowest isn't counted. A state isn't counted if a carrier has over 30% of its weight spread on the far half of the atoms, so shallow, hydrogen-like levels are missing, and such a donor or acceptor shows as charged across the gap. Nor is one in which the host breaks down at an extreme charge, by joining its anions with more holes than the parts bring or by further atoms leaving their sites, though most that have a milder charge's shape do count, as do most pairs with v_O at +2. Such states weren't searched in full. A state's energy is its cell's less the perfect cell's, with its electrons exchanged at the valence band's top and no reservoir for its atoms. Its nearest atoms are in Å from its middle. An atom's moment is the spin in its share of the cell, which can be a neighbour's dangling bond's. A small v is a vacancy.", "notes_with_values_in_HSE06_unless_they_name_another_method": ["Some of these results are doubtful; see the notes after them."], "band_gap_eV": {"HSE06": 1.44, "r2SCAN": 1.0}, "binding_energies": {"at_fixed_charge": [{"reaction": "N_S(0) + O_S(0) → N_S–O_S(0)", "binding_eV": {"HSE06": 0.0}}, {"reaction": "N_S(-1) + O_S(0) → N_S–O_S(-1)", "binding_eV": {"HSE06": 0.13, "r2SCAN": 0.1, "r2SCAN_in_the_large_cell": 0.11}}], "by_fermi_level_in_HSE06": [{"fermi_level": "the valence band's top", "reaction": "N_S(0) + O_S(0) → N_S–O_S(0)", "binding_eV": {"HSE06": 0.0}}, {"fermi_level": "mid-gap", "reaction": "N_S(-1) + O_S(0) → N_S–O_S(-1)", "binding_eV": {"HSE06": 0.13}}, {"fermi_level": "the conduction band's bottom", "reaction": "N_S(-1) + O_S(0) → N_S–O_S(-1)", "binding_eV": {"HSE06": 0.13}}], "between_neutral_defects_in_HSE06": {"binding_eV": {"HSE06": 0.0}, "with_their_carriers_in_the_crystal": []}, "further_apart_in_r2SCAN": {"charge": -1, "about": "Some pairings beyond nearest neighbours, on the nearest pair's kinds of site, each relaxed once at its spin, with no search. A negative energy means that it's bound more strongly.", "pairings": [{"sites_apart_Å": 4.44, "energy_above_the_nearest_pair_eV": {"r2SCAN": 0.1}}, {"sites_apart_Å": 4.77, "energy_above_the_nearest_pair_eV": {"r2SCAN": 0.12}}, {"sites_apart_Å": 4.77, "energy_above_the_nearest_pair_eV": {"r2SCAN": 0.13}}]}}, "stable_charges_in_HSE06": [0, -1], "charge_transition_levels": [{"transition": "(0/-1)", "above_valence_band_eV": {"HSE06": 0.14}, "below_conduction_band_in_HSE06_eV": 1.3}], "parts_alone": {"N_S": {"stable_charges_in_HSE06": [0, -1], "charge_transition_levels": [{"transition": "(0/-1)", "above_valence_band_eV": {"HSE06": 0.28, "r2SCAN": 0.12, "r2SCAN_in_the_large_cell": 0.11}, "below_conduction_band_in_HSE06_eV": 1.16}]}, "O_S": {"stable_charges_in_HSE06": [0], "charge_transition_levels": []}}, "states": [{"method": "HSE06", "charge": 1, "stable_for_fermi_levels_eV": null, "net_spin_μB": 0, "structure": "One O lies 0.51 Å from a 3-fold site of S, with 3 Mo at 2.05 Å. One N lies 0.59 Å from a 3-fold site of S, with 3 Mo at 1.98 to 1.99 Å. Those two atoms are 4.56 Å apart.", "energy_eV": {"HSE06": 857.84}, "of_which_Kumagai_Oba_correction_eV": -0.061}, {"method": "HSE06", "charge": 0, "stable_for_fermi_levels_eV": [0.0, 0.14], "net_spin_μB": 1, "structure": "One N lies 0.59 Å from a 3-fold site of S, with 3 Mo at 1.99 to 2.00 Å. One O lies 0.51 Å from a 3-fold site of S, with 3 Mo at 2.05 Å. Those two atoms are 4.56 Å apart. Its largest moments, in μB, are 0.26 on N.", "energy_eV": {"HSE06": 857.75}, "of_which_Kumagai_Oba_correction_eV": 0, "nearest_atoms": ["N 0.00 0.93 2.08", "O 0.00 -0.93 -2.08", "Mo -1.50 1.79 3.07", "Mo 1.50 1.79 3.07", "Mo 0.00 -0.81 3.07", "Mo 0.00 0.82 -3.15", "Mo -1.52 -1.80 -3.15", "Mo 1.52 -1.80 -3.15", "S 0.00 0.92 4.73", "S 0.00 -0.93 -4.78", "S -1.55 1.76 -1.58", "S 1.55 1.76 -1.58", "S 1.56 -3.62 -1.58", "S -1.56 -3.62 -1.58", "S 3.11 -0.93 -1.58", "S -3.11 -0.93 -1.58", "S -1.56 3.62 1.51", "S 1.56 3.62 1.51", "S -1.56 -1.77 1.50", "S 3.12 0.92 1.50", "S 1.56 -1.77 1.50", "S -3.12 0.92 1.50"], "next_state_found": {"method": "HSE06", "higher_by_eV": {"HSE06": 0.03}, "net_spin_μB": 1, "structure": "One O lies 0.54 Å from a 3-fold site of S, with 3 Mo at 2.04 to 2.07 Å. One N lies 0.61 Å from a 3-fold site of S, with 3 Mo at 2.00 to 2.01 Å. Those two atoms are 3.07 Å apart. Its largest moments, in μB, are 0.25 on N."}}, {"method": "HSE06", "charge": -1, "stable_for_fermi_levels_eV": [0.14, 1.44], "net_spin_μB": 0, "structure": "One N lies 0.42 Å from a 3-fold site of S, with 3 Mo at 2.00 to 2.01 Å and 1 O at 2.36 Å. One O lies 0.33 Å from a 3-fold site of S, with 3 Mo at 2.06 Å and 1 N at 2.36 Å. Those two atoms are 2.36 Å apart.", "energy_eV": {"HSE06": 857.891}, "of_which_Kumagai_Oba_correction_eV": 0.266, "nearest_atoms": ["N 0.00 0.00 -1.18", "O 0.00 0.00 1.18", "Mo 0.00 -1.66 -0.05", "Mo 1.44 0.83 -0.05", "Mo -1.44 0.83 -0.05", "S 1.55 2.68 1.48", "S -1.55 2.68 1.48", "S -1.55 -2.69 1.48", "S 1.55 -2.69 1.48", "S 3.11 0.00 1.48", "S -3.11 0.00 1.48", "S -1.56 2.68 -1.58", "S 1.56 2.68 -1.58", "S -1.54 -2.69 -1.58", "S 1.54 -2.69 -1.58", "S 3.11 0.01 -1.58", "S -3.11 0.02 -1.58"], "next_state_found": {"method": "HSE06", "higher_by_eV": {"HSE06": 0.16}, "net_spin_μB": 0, "structure": "One N lies 0.55 Å from a 3-fold site of S, with 3 Mo at 2.01 Å. One O lies 0.52 Å from a 3-fold site of S, with 3 Mo at 2.05 Å. Those two atoms are 4.52 Å apart."}}], "search": {"charges_tried": [-3, -2, -1, 0, 1, 2, 3], "r2SCAN_relaxations_in_the_small_cell": 344, "r2SCAN_relaxations_in_the_main_cell": 16, "HSE06_relaxations": 9}, "host_crystal": {"lattice": "measured (Physical Review B 65, 0921051, 2002), with the atoms relaxed in r²SCAN", "primitive_cell_Å": ["3.1690 0.0000 0.0000", "-1.5845 2.7444 0.0000", "0.0000 0.0000 12.3240"], "atoms_Å": ["Mo 0.0000 1.8296 3.0810", "Mo 1.5845 0.9148 9.2430", "S 0.0000 1.8296 7.6898", "S 1.5845 0.9148 4.6342", "S 1.5845 0.9148 1.5278", "S 0.0000 1.8296 10.7962"], "static_permittivity_in_r2SCAN_xx_yy_zz": [14.9, 14.9, 6.0], "supercells": {"small": {"atoms": 72, "nearest_image_Å": 11}, "main": {"atoms": 120, "nearest_image_Å": 12.7, "matrix": [[4, 0, 0], [0, -1, -1], [3, 5, 0]], "k_point": [0.23, 0.27, 0.25]}, "large": {"atoms": 240, "nearest_image_Å": 17.6}}}, "notes_on_the_results": {"notes_with_values_in_HSE06_unless_they_name_another_method": ["N_S–O_S(0) has its parts in two layers, facing each other across the gap between them."]}, "run_times": ["search of many r²SCAN relaxations, four at a time, in the small cell, 10 runs (72 atoms): 721 to 2,111 s each on 16 vCPUs (AMD EPYC).", "r²SCAN relaxation, in the main cell, 23 runs: 57 to 192 s each on 8 vCPUs (AMD EPYC, Intel Xeon).", "HSE06 band edges, in the primitive cell (6 atoms): 14 s on 32 vCPUs (AMD EPYC).", "r²SCAN band edges, in the primitive cell, 2 runs (6 atoms): 10 s each on 32 vCPUs (AMD EPYC).", "HSE06 relaxation, in the main cell, 10 runs: 6 to 14 s each on one H100.", "r²SCAN relaxation, in the large cell: 50 s on 32 vCPUs (AMD EPYC).", "r²SCAN relaxation, in the large cell, 3 runs: 6 to 8 s each on one H100."]}